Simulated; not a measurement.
{"material": "amorphous Sc₀.₉Si₀.₁O₁.₅₅ on Si₃Ge", "family": "amorphous insulators on silicon, germanium and other cubic channels", "design": {"channel": "Si3Ge", "host": "Sc", "guest": "Si", "share": 0.1, "nitrogen": 0}, "what": "one periodic stack of amorphous Sc₀.₉Si₀.₁O₁.₅₅ and Si₃Ge(001), with two interfaces", "formula": "Sc44Ge24O92Si69", "method": "A stack is periodic, with two abrupt interfaces on Si₃Ge(001), and has no native oxide, interlayer, hydrogen or fixed charge. The insulator has just enough extra anions to take the electrons of the faces' cut bonds. The channel is an unstrained, ordered cell of eight atoms, and not a random alloy. The insulator was melted and quenched between the faces by the learned potential PET-MAD, with every mass set to 25 u, under restraints that keep the channel whole, its back bonds free of anions, the anions apart and the film unpolarised. Then r²SCAN relaxed it for up to about eight steps at one k-point, with the channel's inner planes held, and lined up the two sides by the potentials at their atoms. The insulator's edges are medians over 6 cells of the glass alone, which PET-MAD quenched and r²SCAN relaxed. They are from PBE0 with 1/ε∞ of exact exchange, in one snapshot of PET-MAD's zero-point and 300 K vibrations. The channel's edges are HSE06's at r²SCAN's lattice, with the valence edge raised as spin–orbit coupling raises r²SCAN's. The code is our DFT code, but for the channel's lattice and spin–orbit shift and the glass's ε∞, which are VASP's.", "check_against_measurements": {"summary": "This method failed its check, against internal photoemission from one group on 12 channels and photoemission from seven groups on silicon. Between channels, a change in the insulator's conduction edge over the channel's valence edge was 0.68 eV off (root mean square), where 0.5 was allowed and predicting no change gives 0.70. A change of insulator was 0.69 eV off for electrons, against 0.64, and 0.87 for holes, against 0.92. Without silica, both were about twice as far off as predicting no change. Against internal photoemission, the conduction edges of insulators other than silica lay 0.5 eV too low on silicon, on average, and 0.5 eV too high on germanium. Barriers for holes were 0.7 eV too high on average, and Al₂O₃'s and HfO₂'s on silicon 0.9 to 2.3 eV too high. Nine of the alloy channels weren't compared, SiGe among them. The channel's gap, which the barrier for electrons subtracts, is unchecked, as are the density, the permittivity and the bonds.", "properties": {}}, "caveats": ["The potential feels no long-range field, and it sets where the ions near the interface end up, and so the interface's dipole. Melting eight pairs again in r²SCAN moved their mean barriers by up to 0.7 eV, and the standard errors leave that out.", "A stack has a gap if r²SCAN gives it over 0.3 eV at its one k-point. The others are averaged in, and the mean is unsound if they are the majority.", "By our own rule, a cell is partly crystallised if its cations' strongest Bragg peak is over half a perfect crystal's. Glassy ones have 0.15 to 0.4 of it, and some lie between.", "The hybrid's gaps of these glasses can miss those of real films by about 2 eV either way. Silica's is 9.9 eV against a measured 8.9 (Afanas'ev and Stesmans, 2000)."], "against_photoemission": "This very pair wasn't compared. In the check's Sc₂O₃ on Si, the insulator's conduction edge over the channel's valence edge is 0.33 eV below one group's measured value, and the barrier for holes is 0.51 eV above what follows from that group's gap of the insulator. This design may miss by another amount.", "this_stack": {"electron_barrier_ev": 1.824, "hole_barrier_ev": 3.425, "r2scan_gap_at_one_k_point_ev": 1.128}, "mean_of_all_stacks": {"electron_barrier_ev": 2.053, "hole_barrier_ev": 3.197, "percent_with_a_gap": 100.0}, "partly_crystallised": false, "strongest_bragg_peak_of_the_cations": 0.377, "mean_atom_of_the_channel_faces": {"bonds_to_insulator_anions": 2.062, "bonds_to_insulator_cations": 0.0, "bonds_along_the_face": 0.0, "share_with_under_four_bonds": 0.0}, "largest_force_left_ev_angstrom": 0.079, "quench_ps": 14.1, "structure_from_learned_potential": {"lattice_angstrom": [[10.99, 0.0, 0.0], [0.0, 10.99, 0.0], [0.0, 0.0, 31.782]], "sites_fractional": [["Si", 0.0124, 0.0314, 0.4377], ["Si", 0.224, 0.2279, 0.4362], ["Si", 0.9904, 0.4808, 0.4397], ["Si", 0.2848, 0.7689, 0.4329], ["Si", 0.4804, 0.981, 0.4326], ["Si", 0.7799, 0.2761, 0.4345], ["Si", 0.522, 0.5332, 0.4306], ["Si", 0.7182, 0.7444, 0.4359], ["Ge", 0.1199, 0.3707, 0.3909], ["Si", 0.3725, 0.128, 0.393], ["Ge", 0.1212, 0.8749, 0.3965], ["Si", 0.3839, 0.6344, 0.3858], ["Ge", 0.6278, 0.3776, 0.3927], ["Si", 0.8817, 0.1348, 0.3898], ["Ge", 0.6196, 0.8768, 0.3875], ["Si", 0.8789, 0.6327, 0.3978], ["Si", 0.0009, 0.2522, 0.3444], ["Ge", 0.2483, 0.0004, 0.3481], ["Si", 0.9994, 0.7504, 0.3499], ["Ge", 0.2505, 0.5013, 0.3469], ["Si", 0.4998, 0.2502, 0.3486], ["Ge", 0.7535, 0.0051, 0.3467], ["Si", 0.5028, 0.7531, 0.3425], ["Ge", 0.7568, 0.5059, 0.3485], ["Si", 0.1236, 0.1264, 0.3026], ["Si", 0.3764, 0.3736, 0.3026], ["Si", 0.1236, 0.6264, 0.3026], ["Si", 0.3764, 0.8736, 0.3026], ["Si", 0.6236, 0.1264, 0.3026], ["Si", 0.8764, 0.3736, 0.3026], ["Si", 0.6236, 0.6264, 0.3026], ["Si", 0.8764, 0.8736, 0.3026], ["Si", 0.9986, 0.0014, 0.2603], ["Si", 0.2514, 0.2486, 0.2603], ["Si", 0.9986, 0.5014, 0.2603], ["Si", 0.2514, 0.7486, 0.2603], ["Si", 0.4986, 0.0014, 0.2603], ["Si", 0.7514, 0.2486, 0.2603], ["Si", 0.4986, 0.5014, 0.2603], ["Si", 0.7514, 0.7486, 0.2603], ["Ge", 0.1236, 0.3736, 0.2171], ["Si", 0.3764, 0.1264, 0.2171], ["Ge", 0.1236, 0.8736, 0.2171], ["Si", 0.3764, 0.6264, 0.2171], ["Ge", 0.6236, 0.3736, 0.2171], ["Si", 0.8764, 0.1264, 0.2171], ["Ge", 0.6236, 0.8736, 0.2171], ["Si", 0.8764, 0.6264, 0.2171], ["Si", 0.9986, 0.2486, 0.1729], ["Ge", 0.2514, 0.0014, 0.1729], ["Si", 0.9986, 0.7486, 0.1729], ["Ge", 0.2514, 0.5014, 0.1729], ["Si", 0.4986, 0.2486, 0.1729], ["Ge", 0.7514, 0.0014, 0.1729], ["Si", 0.4986, 0.7486, 0.1729], ["Ge", 0.7514, 0.5014, 0.1729], ["Si", 0.1236, 0.1264, 0.1297], ["Si", 0.3764, 0.3736, 0.1297], ["Si", 0.1236, 0.6264, 0.1297], ["Si", 0.3764, 0.8736, 0.1297], ["Si", 0.6236, 0.1264, 0.1297], ["Si", 0.8764, 0.3736, 0.1297], ["Si", 0.6236, 0.6264, 0.1297], ["Si", 0.8764, 0.8736, 0.1297], ["Si", 0.9964, 0.002, 0.0867], ["Si", 0.2561, 0.248, 0.0852], ["Si", 0.0058, 0.4975, 0.089], ["Si", 0.2528, 0.7462, 0.0887], ["Si", 0.5001, 0.0021, 0.0845], ["Si", 0.7468, 0.2507, 0.0871], ["Si", 0.502, 0.4996, 0.0861], ["Si", 0.7495, 0.7516, 0.0859], ["Ge", 0.1288, 0.3742, 0.0431], ["Si", 0.3889, 0.1388, 0.0387], ["Ge", 0.1179, 0.8627, 0.0467], ["Si", 0.3797, 0.6308, 0.0441], ["Ge", 0.6065, 0.3562, 0.0417], ["Si", 0.8741, 0.1293, 0.0435], ["Ge", 0.6183, 0.868, 0.0388], ["Si", 0.8834, 0.6233, 0.0483], ["Si", 0.9761, 0.2773, 0.0029], ["Ge", 0.2599, 0.9834, 0.0069], ["Si", 0.0235, 0.7132, 0.0022], ["Ge", 0.2501, 0.5153, 0.9972], ["Si", 0.5097, 0.2207, 0.9764], ["Ge", 0.7376, 0.0129, 0.9964], ["Si", 0.4692, 0.7642, 0.9939], ["Ge", 0.7658, 0.4813, 0.0088], ["Sc", 0.556, 0.7786, 0.8617], ["O", 0.7811, 0.0384, 0.5502], ["O", 0.6982, 0.8663, 0.8238], ["O", 0.5214, 0.9221, 0.8967], ["O", 0.3798, 0.878, 0.4479], ["Sc", 0.1204, 0.1454, 0.9167], ["O", 0.6971, 0.7224, 0.686], ["O", 0.9731, 0.2593, 0.648], ["O", 0.2568, 0.1457, 0.7935], ["O", 0.2685, 0.5316, 0.5427], ["O", 0.2797, 0.7028, 0.6051], ["Sc", 0.7506, 0.6839, 0.7593], ["Sc", 0.6434, 0.5729, 0.6537], ["O", 0.3606, 0.7931, 0.7256], ["O", 0.6367, 0.8612, 0.7436], ["O", 0.2619, 0.3027, 0.4769], ["O", 0.6559, 0.4961, 0.5225], ["O", 0.4913, 0.6896, 0.9502], ["Sc", 0.462, 0.2971, 0.8906], ["O", 0.9036, 0.5079, 0.5551], ["Sc", 0.0155, 0.6269, 0.8393], ["O", 0.0991, 0.2411, 0.8616], ["O", 0.8995, 0.7693, 0.7322], ["O", 0.034, 0.0087, 0.594], ["O", 0.0743, 0.4675, 0.7902], ["O", 0.7281, 0.3648, 0.5833], ["O", 0.1711, 0.9366, 0.7359], ["Sc", 0.5787, 0.536, 0.9291], ["O", 0.9327, 0.0159, 0.4813], ["O", 0.9347, 0.2621, 0.5513], ["Sc", 0.9444, 0.6163, 0.6896], ["Si", 0.7414, 0.9296, 0.5838], ["O", 0.1891, 0.0026, 0.9558], ["O", 0.818, 0.524, 0.7314], ["Sc", 0.672, 0.4045, 0.7461], ["O", 0.9447, 0.7661, 0.647], ["O", 0.5176, 0.4707, 0.6012], ["O", 0.6372, 0.1381, 0.9734], ["O", 0.253, 0.6885, 0.4743], ["O", 0.3535, 0.3599, 0.8435], ["O", 0.9601, 0.768, 0.96], ["Sc", 0.0856, 0.5245, 0.5524], ["O", 0.159, 0.1332, 0.6728], ["O", 0.1576, 0.5409, 0.87], ["O", 0.4682, 0.9438, 0.6529], ["Sc", 0.2731, 0.4822, 0.4833], ["Sc", 0.1534, 0.3373, 0.659], ["O", 0.466, 0.7198, 0.5463], ["Sc", 0.9929, 0.0876, 0.6503], ["O", 0.4883, 0.6856, 0.6462], ["O", 0.821, 0.0785, 0.7855], ["O", 0.7802, 0.9659, 0.631], ["Sc", 0.8399, 0.6702, 0.9165], ["O", 0.5637, 0.027, 0.4711], ["Sc", 0.9617, 0.0904, 0.5437], ["O", 0.2618, 0.0631, 0.8782], ["O", 0.7781, 0.0851, 0.8684], ["Sc", 0.0479, 0.8295, 0.7651], ["O", 0.6899, 0.6158, 0.589], ["O", 0.6253, 0.5621, 0.7883], ["Sc", 0.52, 0.8122, 0.6919], ["O", 0.132, 0.6272, 0.9839], ["Sc", 0.8758, 0.9493, 0.845], ["O", 0.297, 0.4881, 0.6746], ["Sc", 0.8223, 0.8641, 0.6821], ["O", 0.8074, 0.8076, 0.5648], ["O", 0.0624, 0.7003, 0.5674], ["Sc", 0.7482, 0.5173, 0.8405], ["O", 0.2263, 0.8903, 0.6588], ["O", 0.5749, 0.4423, 0.6932], ["O", 0.0715, 0.5023, 0.4819], ["O", 0.6211, 0.6355, 0.4478], ["O", 0.7609, 0.9567, 0.9454], ["Sc", 0.2861, 0.6273, 0.9005], ["O", 0.0434, 0.2224, 0.9632], ["Sc", 0.6412, 0.726, 0.536], ["Sc", 0.1368, 0.0782, 0.8334], ["O", 0.3451, 0.2595, 0.6467], ["O", 0.7758, 0.36, 0.807], ["O", 0.4747, 0.8483, 0.8058], ["Sc", 0.8853, 0.6672, 0.5935], ["Si", 0.2277, 0.8291, 0.7051], ["O", 0.949, 0.7827, 0.876], ["Sc", 0.3495, 0.9611, 0.917], ["O", 0.878, 0.3783, 0.9881], ["O", 0.3856, 0.1421, 0.7198], ["Sc", 0.6413, 0.0581, 0.909], ["O", 0.1406, 0.7076, 0.7134], ["Sc", 0.3411, 0.0827, 0.6617], ["O", 0.5092, 0.334, 0.7698], ["Sc", 0.7122, 0.1868, 0.822], ["Si", 0.5987, 0.9182, 0.7889], ["Sc", 0.3305, 0.7285, 0.794], ["O", 0.6011, 0.8901, 0.5746], ["O", 0.3141, 0.5009, 0.946], ["O", 0.096, 0.4354, 0.6082], ["O", 0.5716, 0.4481, 0.8714], ["Sc", 0.2894, 0.7216, 0.5371], ["O", 0.858, 0.6402, 0.8068], ["Si", 0.8743, 0.1392, 0.743], ["Sc", 0.9087, 0.3817, 0.6081], ["O", 0.7341, 0.5616, 0.9602], ["Sc", 0.1838, 0.1527, 0.7364], ["O", 0.7948, 0.2613, 0.7309], ["O", 0.2345, 0.3303, 0.7268], ["O", 0.0083, 0.2051, 0.7527], ["O", 0.2779, 0.8918, 0.566], ["Sc", 0.7332, 0.019, 0.4888], ["O", 0.0207, 0.0153, 0.8885], ["O", 0.4112, 0.6529, 0.8515], ["O", 0.4317, 0.1495, 0.938], ["O", 0.5679, 0.1855, 0.8631], ["O", 0.5767, 0.0643, 0.7891], ["Sc", 0.8074, 0.371, 0.5224], ["O", 0.529, 0.3522, 0.9508], ["O", 0.6773, 0.6608, 0.8863], ["Sc", 0.4089, 0.3437, 0.6975], ["O", 0.7274, 0.8186, 0.4809], ["O", 0.1497, 0.7314, 0.8044], ["O", 0.7492, 0.2135, 0.4802], ["Sc", 0.1735, 0.3869, 0.8372], ["Sc", 0.2024, 0.5174, 0.7327], ["O", 0.2381, 0.8023, 0.9058], ["O", 0.3408, 0.5589, 0.774], ["O", 0.1237, 0.1238, 0.4512], ["Sc", 0.1391, 0.839, 0.6033], ["Sc", 0.4668, 0.4836, 0.814], ["O", 0.8938, 0.5396, 0.8805], ["O", 0.8499, 0.5356, 0.6422], ["Sc", 0.4322, 0.833, 0.6005], ["O", 0.0182, 0.9584, 0.8066], ["O", 0.0437, 0.4638, 0.7031], ["Sc", 0.9441, 0.3921, 0.7532], ["Si", 0.6379, 0.4791, 0.5724], ["O", 0.8729, 0.3883, 0.4546], ["O", 0.8951, 0.0368, 0.7054], ["Sc", 0.3617, 0.5543, 0.6198], ["Sc", 0.4321, 0.1736, 0.7812], ["O", 0.3791, 0.8815, 0.9819], ["Sc", 0.0689, 0.863, 0.9171], ["O", 0.4434, 0.4856, 0.4689]]}, "structure_after_r2scan": {"lattice_angstrom": [[10.99, 0.0, 0.0], [0.0, 10.99, 0.0], [0.0, 0.0, 31.782]], "sites_fractional": [["Si", 0.0131, 0.0279, 0.4353], ["Si", 0.2245, 0.2241, 0.4344], ["Si", 0.9883, 0.4756, 0.4385], ["Si", 0.2845, 0.7651, 0.4316], ["Si", 0.4798, 0.9759, 0.4321], ["Si", 0.781, 0.2699, 0.4323], ["Si", 0.522, 0.5309, 0.4305], ["Si", 0.7185, 0.7385, 0.4355], ["Ge", 0.1204, 0.3696, 0.3903], ["Si", 0.3742, 0.1252, 0.3928], ["Ge", 0.1209, 0.8706, 0.3959], ["Si", 0.386, 0.6325, 0.3854], ["Ge", 0.626, 0.3738, 0.3933], ["Si", 0.8831, 0.1311, 0.3882], ["Ge", 0.62, 0.8725, 0.3875], ["Si", 0.8792, 0.6301, 0.3982], ["Si", 0.0013, 0.2516, 0.3436], ["Ge", 0.2483, 0.9993, 0.3479], ["Si", 0.9982, 0.7482, 0.3491], ["Ge", 0.2512, 0.5013, 0.3465], ["Si", 0.4991, 0.2488, 0.348], ["Ge", 0.7522, 0.0029, 0.346], ["Si", 0.5023, 0.752, 0.3419], ["Ge", 0.7555, 0.5039, 0.3487], ["Si", 0.1236, 0.1264, 0.3026], ["Si", 0.3764, 0.3736, 0.3026], ["Si", 0.1236, 0.6264, 0.3026], ["Si", 0.3764, 0.8736, 0.3026], ["Si", 0.6236, 0.1264, 0.3026], ["Si", 0.8764, 0.3736, 0.3026], ["Si", 0.6236, 0.6264, 0.3026], ["Si", 0.8764, 0.8736, 0.3026], ["Si", 0.9986, 0.0014, 0.2603], ["Si", 0.2514, 0.2486, 0.2603], ["Si", 0.9986, 0.5014, 0.2603], ["Si", 0.2514, 0.7486, 0.2603], ["Si", 0.4986, 0.0014, 0.2603], ["Si", 0.7514, 0.2486, 0.2603], ["Si", 0.4986, 0.5014, 0.2603], ["Si", 0.7514, 0.7486, 0.2603], ["Ge", 0.1236, 0.3736, 0.2171], ["Si", 0.3764, 0.1264, 0.2171], ["Ge", 0.1236, 0.8736, 0.2171], ["Si", 0.3764, 0.6264, 0.2171], ["Ge", 0.6236, 0.3736, 0.2171], ["Si", 0.8764, 0.1264, 0.2171], ["Ge", 0.6236, 0.8736, 0.2171], ["Si", 0.8764, 0.6264, 0.2171], ["Si", 0.9986, 0.2486, 0.1729], ["Ge", 0.2514, 0.0014, 0.1729], ["Si", 0.9986, 0.7486, 0.1729], ["Ge", 0.2514, 0.5014, 0.1729], ["Si", 0.4986, 0.2486, 0.1729], ["Ge", 0.7514, 0.0014, 0.1729], ["Si", 0.4986, 0.7486, 0.1729], ["Ge", 0.7514, 0.5014, 0.1729], ["Si", 0.1236, 0.1264, 0.1297], ["Si", 0.3764, 0.3736, 0.1297], ["Si", 0.1236, 0.6264, 0.1297], ["Si", 0.3764, 0.8736, 0.1297], ["Si", 0.6236, 0.1264, 0.1297], ["Si", 0.8764, 0.3736, 0.1297], ["Si", 0.6236, 0.6264, 0.1297], ["Si", 0.8764, 0.8736, 0.1297], ["Si", 0.996, 0.0009, 0.0867], ["Si", 0.2555, 0.2488, 0.0847], ["Si", 0.0048, 0.4982, 0.0889], ["Si", 0.2495, 0.7471, 0.0886], ["Si", 0.4976, 0.0025, 0.0843], ["Si", 0.7469, 0.2495, 0.0867], ["Si", 0.5019, 0.4984, 0.0862], ["Si", 0.7487, 0.751, 0.0862], ["Ge", 0.127, 0.3748, 0.0428], ["Si", 0.3817, 0.1341, 0.0366], ["Ge", 0.1097, 0.8577, 0.0457], ["Si", 0.3766, 0.6296, 0.0451], ["Ge", 0.6029, 0.3524, 0.0409], ["Si", 0.8759, 0.1281, 0.0429], ["Ge", 0.6146, 0.8659, 0.0397], ["Si", 0.8767, 0.6185, 0.0478], ["Si", 0.9757, 0.2779, 0.0025], ["Ge", 0.2511, 0.9775, 0.0068], ["Si", 0.0155, 0.7067, 0.0018], ["Ge", 0.2468, 0.5187, 0.998], ["Si", 0.5052, 0.2108, 0.9762], ["Ge", 0.7342, 0.0105, 0.9993], ["Si", 0.4635, 0.7625, 0.9954], ["Ge", 0.7611, 0.4745, 0.0083], ["Sc", 0.539, 0.7644, 0.8605], ["O", 0.7819, 0.0257, 0.5484], ["O", 0.68, 0.8519, 0.8229], ["O", 0.5027, 0.9048, 0.8962], ["O", 0.3778, 0.874, 0.4476], ["Sc", 0.0993, 0.1325, 0.9163], ["O", 0.6875, 0.704, 0.6825], ["O", 0.9639, 0.2395, 0.6473], ["O", 0.2445, 0.1287, 0.7938], ["O", 0.2646, 0.523, 0.5413], ["O", 0.2772, 0.6879, 0.6031], ["Sc", 0.7329, 0.665, 0.7582], ["Sc", 0.6361, 0.5508, 0.6505], ["O", 0.3453, 0.7702, 0.7245], ["O", 0.6197, 0.8311, 0.7432], ["O", 0.2627, 0.2953, 0.4761], ["O", 0.6509, 0.4543, 0.5184], ["O", 0.491, 0.6864, 0.9528], ["Sc", 0.4458, 0.285, 0.8876], ["O", 0.901, 0.4901, 0.554], ["Sc", 0.9918, 0.6139, 0.8384], ["O", 0.0779, 0.2277, 0.8611], ["O", 0.8837, 0.7521, 0.7318], ["O", 0.0307, 0.9919, 0.5931], ["O", 0.0473, 0.4527, 0.792], ["O", 0.7251, 0.3493, 0.5834], ["O", 0.159, 0.9173, 0.7365], ["Sc", 0.5565, 0.5243, 0.9306], ["O", 0.9355, 0.0068, 0.4794], ["O", 0.9321, 0.2436, 0.5515], ["Sc", 0.929, 0.6001, 0.6892], ["Si", 0.7438, 0.9222, 0.5838], ["O", 0.178, 0.9965, 0.9556], ["O", 0.8029, 0.5051, 0.7307], ["Sc", 0.6559, 0.3878, 0.746], ["O", 0.9311, 0.7484, 0.6471], ["O", 0.5124, 0.4542, 0.5979], ["O", 0.6364, 0.1339, 0.9754], ["O", 0.2492, 0.6834, 0.4727], ["O", 0.3274, 0.3594, 0.8463], ["O", 0.9467, 0.7541, 0.959], ["Sc", 0.0824, 0.509, 0.5521], ["O", 0.1464, 0.1124, 0.6727], ["O", 0.1323, 0.533, 0.8716], ["O", 0.4562, 0.9222, 0.6535], ["Sc", 0.2685, 0.474, 0.4814], ["Sc", 0.1465, 0.3131, 0.6576], ["O", 0.4658, 0.715, 0.5446], ["Sc", 0.9772, 0.0667, 0.6495], ["O", 0.4818, 0.6654, 0.6434], ["O", 0.8124, 0.0632, 0.7881], ["O", 0.7883, 0.9619, 0.6303], ["Sc", 0.8197, 0.6551, 0.9165], ["O", 0.5628, 0.0194, 0.4712], ["Sc", 0.9644, 0.0744, 0.5422], ["O", 0.2412, 0.0528, 0.8787], ["O", 0.7393, 0.0719, 0.8692], ["Sc", 0.03, 0.8173, 0.7649], ["O", 0.6836, 0.5976, 0.5826], ["O", 0.6054, 0.5452, 0.7869], ["Sc", 0.5053, 0.7872, 0.691], ["O", 0.1269, 0.6253, 0.9823], ["Sc", 0.8553, 0.9414, 0.8453], ["O", 0.2907, 0.4736, 0.6737], ["Sc", 0.8101, 0.8454, 0.6814], ["O", 0.8056, 0.7971, 0.5657], ["O", 0.0544, 0.6829, 0.569], ["Sc", 0.7252, 0.5016, 0.8408], ["O", 0.2122, 0.8717, 0.6587], ["O", 0.5655, 0.4256, 0.6911], ["O", 0.0681, 0.4951, 0.4813], ["O", 0.6225, 0.6301, 0.449], ["O", 0.7461, 0.9436, 0.9484], ["Sc", 0.2656, 0.6171, 0.8993], ["O", 0.0486, 0.2305, 0.9624], ["Sc", 0.6406, 0.7282, 0.5361], ["Sc", 0.1195, 0.068, 0.8327], ["O", 0.3313, 0.2419, 0.6465], ["O", 0.7438, 0.3432, 0.8075], ["O", 0.4557, 0.8371, 0.8047], ["Sc", 0.8784, 0.6493, 0.5923], ["Si", 0.213, 0.8105, 0.7049], ["O", 0.9267, 0.7707, 0.8751], ["Sc", 0.3314, 0.947, 0.9164], ["O", 0.8737, 0.3742, 0.9867], ["O", 0.3689, 0.1249, 0.7197], ["Sc", 0.622, 0.034, 0.915], ["O", 0.1245, 0.6901, 0.7122], ["Sc", 0.3286, 0.0653, 0.6623], ["O", 0.4829, 0.3229, 0.7653], ["Sc", 0.688, 0.1685, 0.8197], ["Si", 0.5821, 0.8993, 0.7868], ["Sc", 0.3106, 0.7149, 0.7939], ["O", 0.602, 0.8825, 0.5765], ["O", 0.3135, 0.5028, 0.9464], ["O", 0.0913, 0.4149, 0.6071], ["O", 0.5519, 0.435, 0.8711], ["Sc", 0.2898, 0.7106, 0.535], ["O", 0.8349, 0.6249, 0.8064], ["Si", 0.865, 0.1208, 0.7446], ["Sc", 0.9029, 0.3628, 0.6069], ["O", 0.7175, 0.5476, 0.9593], ["Sc", 0.1757, 0.1365, 0.7359], ["O", 0.7834, 0.242, 0.7327], ["O", 0.2185, 0.3153, 0.7244], ["O", 0.9984, 0.1875, 0.7537], ["O", 0.2742, 0.8777, 0.5656], ["Sc", 0.7338, 0.0126, 0.4865], ["O", 0.9936, 0.0048, 0.8891], ["O", 0.3916, 0.6417, 0.8505], ["O", 0.4459, 0.1307, 0.9337], ["O", 0.5163, 0.1851, 0.8439], ["O", 0.5684, 0.0446, 0.7815], ["Sc", 0.8057, 0.3511, 0.5208], ["O", 0.5144, 0.3403, 0.9493], ["O", 0.6577, 0.6456, 0.8856], ["Sc", 0.3981, 0.3246, 0.6984], ["O", 0.7293, 0.8137, 0.4805], ["O", 0.1301, 0.7167, 0.8039], ["O", 0.7515, 0.2033, 0.4776], ["Sc", 0.1481, 0.3786, 0.8388], ["Sc", 0.193, 0.5048, 0.7285], ["O", 0.2193, 0.7931, 0.9041], ["O", 0.3191, 0.5446, 0.774], ["O", 0.1236, 0.1202, 0.449], ["Sc", 0.134, 0.8233, 0.6021], ["Sc", 0.4456, 0.4681, 0.8126], ["O", 0.8727, 0.5253, 0.8797], ["O", 0.8392, 0.5193, 0.6406], ["Sc", 0.4276, 0.8192, 0.5997], ["O", 0.0035, 0.9415, 0.8081], ["O", 0.0305, 0.449, 0.7024], ["Sc", 0.9331, 0.3746, 0.7509], ["Si", 0.6318, 0.4579, 0.5683], ["O", 0.873, 0.3808, 0.453], ["O", 0.8847, 0.0177, 0.7074], ["Sc", 0.3556, 0.5371, 0.6178], ["Sc", 0.4221, 0.1582, 0.7855], ["O", 0.3709, 0.8764, 0.9814], ["Sc", 0.0485, 0.8498, 0.9157], ["O", 0.4383, 0.4861, 0.4679]]}, "definitions": "The barrier for holes is the channel's valence edge less the insulator's, and that for electrons is the insulator's conduction edge less the channel's. By our own rule, the glass's valence edge passes over one filled level for every 20 anions, which in oxides usually puts it 0.2 to 0.7 eV under the highest, and with nitrogen can put it further. Its conduction edge passes over up to as many empty levels that are spread over fewer than ten atoms.", "run_times": ["r²SCAN and HSE06 on the channel's crystal in our DFT code (8 atoms): 120 s on 16 vCPUs (Intel Xeon).", "melt, quench and vibrations of the glass with PET-MAD, 6 runs (107 atoms): 1,843 to 2,151 s each on 4 vCPUs (AMD EPYC).", "r²SCAN relaxation of the glass in our DFT code, 6 runs (107 atoms): 164 to 900 s each on 16 vCPUs (AMD EPYC, Intel Xeon).", "levels of the glass in our DFT code, once with HSE06 and twice with dielectric-dependent PBE0, 6 runs (107 atoms): 231 to 603 s each on 16 vCPUs (AMD EPYC, Intel Xeon).", "melt and quench of the insulator on the channel with PET-MAD, 10 runs (229 atoms): 1,013 to 1,483 s each on 16 vCPUs (AMD EPYC, Intel Xeon).", "r²SCAN relaxation of the stack in our DFT code, 10 runs (229 atoms): 141 to 618 s each on 16 vCPUs (AMD EPYC, Intel Xeon)."]}